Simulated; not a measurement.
{"formula": "TiNi9Ga2", "space_group": "P4/mmm", "property": "optical response and colour of a metal", "method": {"name": "r²SCAN", "program": "dft", "known_error": "In our tests on 21 metals, its reflectance near 633 nm missed the measured one by 4 percentage points in the median, but by 19 to 28 in copper, TiN and AuAl₂, and in an earlier test by 38 in VN."}, "notes": ["The spectrum is that of independent particles, without local fields or spin–orbit coupling. The free electrons' damping isn't calculated, but taken as 0.1 eV. The transitions between bands are smeared by 0.1 eV, and their lifetimes, which would smooth peaks and dips, are left out.", "A reflectance is a flat surface's at normal incidence, and the colour is that of its mirror reflection in daylight. They and ε are means over polarisations. The film is free-standing and has that mean ε, and the sunlight is AM1.5G. The sphere is far smaller than the wavelength, and a value for a range is a mean over photon energy.", "These are the figures of the magnetic order that is given, and can change much with that order. The plasma energy and colour can be far off if the moments are false.", "The lowest plasmon is taken as the first energy at which ε₁ rises through zero with an ε₂ under 2, or under 5 if that zero is sharp. The strongest peak of energy loss can lie far higher. Over 8 eV ε₁ often grazes zero, so the plasmon can be many eV wide, and another zero could have counted. Its energy hasn't been tested against measurement."], "caution": "The crystal's structure or ground state is in some doubt; see the notes after the results.", "structure": {"cell": {"a": 3.557, "c": 10.587}, "sites": [["Ti", "1a", 0, 0, 0], ["Ni", "1c", 0.5, 0.5, 0], ["Ni", "2e", 0, 0.5, 0.5], ["Ni", "2h", 0.5, 0.5, 0.3349], ["Ni", "4i", 0, 0.5, 0.1685], ["Ga", "2g", 0, 0, 0.3353]], "relaxed_in": "r²SCAN", "starting_structure": "a calculated one from the Alexandria database"}, "values": {"unscreened_plasma_energy_of_free_electrons_eV": 2.83, "least_unscreened_plasma_energy_over_polarisations_eV": 2.43, "polarisation_of_plasmon_and_onset": "across c", "lowest_plasmon_eV": 15.37, "interband_onset_eV": null, "reflectance_percent": {"450 nm": 61, "550 nm": 64, "633 nm": 70, "650 nm": 71}, "permittivity_at_633_nm": {"ε1": -14, "ε2": 29}, "interband_ε2": {"0.5 eV": 43, "0.75 eV": 52, "1 eV": 56, "1.25 eV": 62, "1.5 eV": 58, "2 eV": 27, "3 eV": 14, "5 eV": 7.2}, "plasmonic_quality_−ε1/ε2_at_633_nm": 0.49, "colour_CIELAB": {"L*": 84, "a*": 2, "b*": 3, "C*": 4}, "sunlight_absorbed_by_an_opaque_piece_percent": 34, "daylight_through_a_10_nm_film_percent": 17, "width_of_hyperbolic_range_eV": 0.0, "absorption_of_a_small_sphere_in_water_um2_per_um3": {"400 to 700 nm": 13, "700 to 1350 nm": 2.4}, "mean_interband_ε2_from_800_to_2500_nm": 55}, "ground_state": {"method": "r²SCAN", "program": "dft", "energy_above_hull_meV_per_atom": 0, "magnetic_order": "ferromagnetic", "kind_of_order_is_decided_in_this_method": false}, "notes_on_the_results": {"notes": ["The free electrons' plasma energy is 2.83 eV (3.0 across c and 2.4 along c). The plasmon is given for light polarised across c, where the crystal conducts best. That polarisation's ε₁ first rises through zero at 0.38 eV, but with an ε₂ of 49 that is too damped to count as a plasmon. The lowest zero that is sharp, or has little loss, is the plasmon at 15.37 eV.", "Up to 8 eV, the mean ε₂ of the transitions between bands has a local peak of 62 at 1.2 eV. For light polarised across c, the ε₂ of the transitions between bands is already over 1 at 0.3 eV, the lowest energy that is looked at, so no onset is given. A clear window, in which it stays under 1 just above the plasmon, is looked for only where the plasmon lies under 5 eV.", "The absorption of a small sphere of it in water has no strong, clear peak between 0.5 and 5 eV, but rises to 74 μm² per μm³ by 5 eV. The sphere's plasmon needs ε₁ near −3.5 and a small ε₂.", "From 0.31 eV to 0.38 eV, ε₁ is negative for one polarisation and positive for another. But to count as hyperbolic it has to be larger in size than ε₂ in both, and no such range is 0.05 eV wide. Within that stretch it comes nearest at 0.35 eV, where ε is −12 + 55i across c and 16 + 65i along c.", "The remaining notes are on the crystal's structure and ground state.", "The magnetic order is undecided, since the lowest states are too close to rank with confidence. DFT often gives a metal weak moments that the real one lacks, so this one's may not be real."]}, "run_times": {"this_property": ["r²SCAN single point with independent-particle optics (12 atoms, 784 k-points, 196-point k-mesh for the optics, 198 bands, k·p interpolation between the k-points, spin-polarised): 61 s on 16 vCPUs (AMD EPYC)."]}}